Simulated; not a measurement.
{"material": "monolayer PdSe₂ on Au(100)", "family": "contacts to monolayer semiconductors", "design": {"channel": "PdSe2", "contact": "Au", "face": "(100)"}, "system": "monolayer PdSe₂ on Au(100)", "channel": "PdSe₂", "contact": "Au", "contact_structure": "fcc", "contact_face": "(100)", "method": "One unstrained sheet on a slab of the contact, relaxed in r²SCAN+rVV10 by our DFT code, with 0.1 eV of Gaussian smearing, from a structure that the learned potential PET-MAD had chosen and relaxed. The free sheet's HSE06 band edges, with spin–orbit shifts from r²SCAN in VASP, are placed by the electrostatic potential at the sheet's innermost atoms. The values are the cells' weighted mean.", "check_against_measurements": {"summary": "Against published spectra of 18 monolayers on clean conductors (such as those of Bruix et al.), hole barriers were 0.20 eV off (root mean square, and 0.64 at worst), and the change from one channel to another 0.13 eV off, while three monolayer transistors' electron barriers (Xing et al. and Liu et al.) were 0.16 to 0.63 eV under the calculated ones. The change from one contact to another is much less sure: in those spectra it was 0.23 eV off, no better than predicting no change (0.20), and in devices, mostly of thicker flakes that were calculated as one sheet, it was 0.34 eV off against 0.42, a gain that rests on one laboratory's series, with only 5 of 14 large calculated changes measured at half their size or more. One more measured contact gave no result, as its relaxation didn't settle. A later comparison, with one spectrum each of MoSSe, WSSe, PtTe₂, phosphorene, arsenene and PbI₂ (such as that of Sakano et al.), was worse: their hole barriers were 0.38 eV off (0.73 for phosphorene), and a change of channel 0.41 eV, against 0.73 for predicting none. Beyond those, only the dichalcogenides of Mo and W, PtSe₂, InSe and GaSe were compared. The other properties, the metallic compounds and most of the other contacts weren't.", "properties": {"electron barrier": {"bar": "missed, with an error of 0.23 eV in a change of contact in spectra, against 0.20 for predicting no change, though it met the bar in devices and, over all the spectra, for a change of channel", "least_change_taken_as_resolved": "0.45 eV"}, "hole barrier": {"bar": "missed, with an error of 0.23 eV in a change of contact in spectra, against 0.20 for predicting no change, though it met the bar in devices and, over all the spectra, for a change of channel", "least_change_taken_as_resolved": "0.45 eV"}}, "failed": {"a barrier's change between two contacts, against spectra": "an error in a change of 0.23 eV, against a bar of 0.40 and 0.20 for predicting no change, though it beat that against devices"}}, "limits": "This is an ideal, clean and static contact to an undoped sheet, unlike a metal that is evaporated straight onto one. The free sheet's edges are moved rigidly, which leaves out the contact's screening of the gap and the mixing of their states. Barriers read from transistors can be far lower. Only pure Fe, Co and Ni have spin, and no charge density wave is looked for, though a contact's free top layer can relax into one. The sheet can shift one thin slab's work function by up to about 0.3 eV.", "caution": "Some of these results are doubtful; see the notes after them.", "definitions": "The electron barrier is the sheet's conduction edge less the Fermi level, and the hole barrier the Fermi level less its valence edge. The spacing is between the two facing planes of atoms. The work of separation parts the two without letting either relax.", "free_sheet": {"structure": "pentagonal", "lattice_A": [5.642, 5.847], "ionisation_energy_eV": 5.971, "electron_affinity_eV": 3.726}, "values": {"electron_barrier_eV": 0.716, "hole_barrier_eV": 1.529, "work_function_of_slab_underside_eV": 5.166, "vacuum_level_change_on_adding_sheet_eV": -0.589, "rigid_work_of_separation_J_per_m2": 0.983, "spacing_between_outer_planes_A": 2.444}, "cells": [{"contact_thickness": "5 planes", "contact_strains": [0.0084, -0.027], "area_A2": 32.98, "weight": 0.5, "values": {"electron_barrier_eV": 0.695, "hole_barrier_eV": 1.55, "work_function_of_slab_underside_eV": 5.15, "vacuum_level_change_on_adding_sheet_eV": -0.591, "rigid_work_of_separation_J_per_m2": 0.986, "spacing_between_outer_planes_A": 2.442}, "largest_force_eV_per_A": 0.01, "structure_from_learned_potential": {"cell_A": [[5.642, 0.0, 0.0], [0.0, 5.847, 0.0], [0.0, 0.0, 26.403]], "symbols": ["Se", "Se", "Pd", "Pd", "Se", "Se", "Au", "Au", "Au", "Au", "Au", "Au", "Au", "Au", "Au", "Au", "Au", "Au", "Au", "Au", "Au", "Au", "Au", "Au", "Au", "Au"], "positions_A": [[0.617, 2.006, 19.403], [2.202, 4.93, 19.403], [2.782, 2.732, 18.524], [5.675, 5.654, 18.528], [3.427, 6.325, 17.876], [5.033, 3.401, 17.876], [2.814, 2.926, 15.464], [2.785, -0.046, 15.443], [0.039, 2.87, 15.446], [0.01, -0.004, 15.469], [4.231, 4.385, 13.361], [4.231, 1.462, 13.361], [1.41, 4.385, 13.361], [1.41, 1.462, 13.361], [0.0, 0.0, 11.238], [0.0, 2.923, 11.238], [2.821, 0.0, 11.238], [2.821, 2.923, 11.238], [1.41, 1.462, 9.104], [1.41, 4.385, 9.104], [4.231, 1.462, 9.104], [4.231, 4.385, 9.104], [2.821, 2.923, 7.0], [2.821, 0.0, 7.0], [0.0, 2.923, 7.0], [0.0, 0.0, 7.0]]}, "structure_after_dft": {"cell_A": [[5.642, 0.0, 0.0], [0.0, 5.847, 0.0], [0.0, 0.0, 26.403]], "symbols": ["Se", "Se", "Pd", "Pd", "Se", "Se", "Au", "Au", "Au", "Au", "Au", "Au", "Au", "Au", "Au", "Au", "Au", "Au", "Au", "Au", "Au", "Au", "Au", "Au", "Au", "Au"], "positions_A": [[0.64, 2.0, 19.383], [2.189, 4.923, 19.383], [2.793, 2.748, 18.465], [5.678, 5.671, 18.466], [3.415, 6.333, 17.842], [5.055, 3.409, 17.843], [2.823, 2.921, 15.414], [2.778, -0.045, 15.387], [0.043, 2.878, 15.386], [-0.001, -0.002, 15.414], [4.231, 4.385, 13.325], [4.231, 1.462, 13.325], [1.41, 4.385, 13.325], [1.41, 1.462, 13.325], [0.0, 0.0, 11.236], [0.0, 2.923, 11.236], [2.821, 0.0, 11.236], [2.821, 2.923, 11.236], [1.41, 1.462, 9.151], [1.41, 4.385, 9.151], [4.231, 1.462, 9.151], [4.231, 4.385, 9.151], [2.821, 2.923, 7.09], [2.821, 0.0, 7.09], [0.0, 2.923, 7.09], [0.0, 0.0, 7.09]]}}, {"contact_thickness": "6 planes", "contact_strains": [0.0084, -0.027], "area_A2": 32.98, "weight": 0.5, "values": {"electron_barrier_eV": 0.737, "hole_barrier_eV": 1.508, "work_function_of_slab_underside_eV": 5.183, "vacuum_level_change_on_adding_sheet_eV": -0.588, "rigid_work_of_separation_J_per_m2": 0.98, "spacing_between_outer_planes_A": 2.447}, "largest_force_eV_per_A": 0.014, "structure_from_learned_potential": {"cell_A": [[5.642, 0.0, 0.0], [0.0, 5.847, 0.0], [0.0, 0.0, 28.534]], "symbols": ["Se", "Se", "Pd", "Pd", "Se", "Se", "Au", "Au", "Au", "Au", "Au", "Au", "Au", "Au", "Au", "Au", "Au", "Au", "Au", "Au", "Au", "Au", "Au", "Au", "Au", "Au", "Au", "Au", "Au", "Au"], "positions_A": [[3.438, 2.012, 21.534], [5.025, 4.937, 21.534], [5.604, 2.738, 20.654], [8.497, 5.66, 20.658], [6.248, 6.33, 20.005], [7.855, 3.406, 20.006], [2.859, 2.874, 17.575], [2.831, 0.0, 17.594], [-0.006, 2.922, 17.592], [-0.035, -0.051, 17.575], [4.231, 4.385, 15.49], [4.231, 1.462, 15.49], [1.41, 4.385, 15.49], [1.41, 1.462, 15.49], [0.0, 0.0, 13.364], [0.0, 2.923, 13.364], [2.821, 0.0, 13.364], [2.821, 2.923, 13.364], [1.41, 1.462, 11.237], [1.41, 4.385, 11.237], [4.231, 1.462, 11.237], [4.231, 4.385, 11.237], [2.821, 2.923, 9.104], [2.821, 0.0, 9.104], [0.0, 2.923, 9.104], [0.0, 0.0, 9.104], [4.231, 4.385, 7.0], [4.231, 1.462, 7.0], [1.41, 4.385, 7.0], [1.41, 1.462, 7.0]]}, "structure_after_dft": {"cell_A": [[5.642, 0.0, 0.0], [0.0, 5.847, 0.0], [0.0, 0.0, 28.534]], "symbols": ["Se", "Se", "Pd", "Pd", "Se", "Se", "Au", "Au", "Au", "Au", "Au", "Au", "Au", "Au", "Au", "Au", "Au", "Au", "Au", "Au", "Au", "Au", "Au", "Au", "Au", "Au", "Au", "Au", "Au", "Au"], "positions_A": [[3.464, 1.993, 21.508], [5.007, 4.917, 21.508], [5.615, 2.74, 20.59], [8.498, 5.664, 20.59], [6.236, 6.326, 19.966], [7.876, 3.403, 19.967], [2.859, 2.879, 17.504], [2.822, -0.002, 17.535], [-0.0, 2.921, 17.535], [-0.038, -0.044, 17.504], [4.231, 4.385, 15.443], [4.231, 1.462, 15.443], [1.41, 4.385, 15.443], [1.41, 1.462, 15.443], [0.0, 0.0, 13.347], [0.0, 2.923, 13.347], [2.821, 0.0, 13.347], [2.821, 2.923, 13.347], [1.41, 1.462, 11.256], [1.41, 4.385, 11.256], [4.231, 1.462, 11.256], [4.231, 4.385, 11.256], [2.821, 2.923, 9.165], [2.821, 0.0, 9.165], [0.0, 2.923, 9.165], [0.0, 0.0, 9.165], [4.231, 4.385, 7.102], [4.231, 1.462, 7.102], [1.41, 4.385, 7.102], [1.41, 1.462, 7.102]]}}], "notes_on_the_results": {"known_limit": "For monolayer PdSe₂ on Au(100), the barriers depend on where in the sheet its HSE06 edges are lined up. If r²SCAN+rVV10's potential is read at the face that is away from the contact, in place of the innermost atoms, the electron barrier is about 0.17 eV higher, and the hole barrier as much lower, which is 8% of the sheet's gap. Which reading is the better is untested here, so that is an uncertainty, and not a correction. Both come from the same runs of our DFT code, and differ because the contact doesn't shift the potential evenly through the sheet.", "notes": ["some of the sheet's atoms lie about a bond's length from the contact's, so mixed states may lie in its gap"]}, "run_times": ["starting structure from the learned potential PET-MAD, 2 runs (26 to 30 atoms): 23 to 25 s each on 16 vCPUs (AMD EPYC).", "r²SCAN+rVV10 relaxation in our DFT code, 2 runs (26 to 30 atoms): 70 to 138 s each on 16 vCPUs (AMD EPYC, Intel Xeon).", "r²SCAN+rVV10 single point in our DFT code, 2 runs (26 to 30 atoms): 116 to 153 s each on 16 vCPUs (Intel Xeon).", "r²SCAN+rVV10 single points on the whole and its two parts in our DFT code, 2 runs (26 to 30 atoms): 72 to 101 s each on 16 vCPUs (Intel Xeon)."]}